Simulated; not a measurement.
{"formula": "C2H5KN3O3PS2", "space_group": "P-1", "property": "effective masses", "method": {"name": "r²SCAN+rVV10 without spin–orbit coupling or phonons, as the bare bands' conductivity masses, averaged over each edge's carriers at 300 K", "program": "The DFT code and BoltzTraP2 26.3.1"}, "notes": ["A carrier's mass is the harmonic mean over directions.", "The distance to the next band is the least at one k-point, among the states within 0.1 eV of the edge.", "A density-of-states mass gives the effective density of states at 300 K, and can lie under the conductivity mass where a band isn't parabolic.", "Coordinates of k are in the reciprocal axes of the conventional cell.", "The remaining notes are on the crystal's structure and ground state.", "The gap in r²SCAN+rVV10 is typically 20 to 30% too narrow, by our tests."], "caution": "Some of these results are doubtful; see the notes after them.", "structure": {"cell": {"a": 6.591, "b": 6.744, "c": 10.273, "alpha": 89.79, "beta": 75.93, "gamma": 81.79}, "sites": [["K", "2i", 0.1599, 0.3774, 0.2155], ["C", "2i", 0.2089, 0.9686, 0.6238], ["C", "2i", 0.3056, 0.2896, 0.53], ["P", "2i", 0.4112, 0.1792, 0.761], ["O", "2i", 0.114, 0.8267, 0.6131], ["O", "2i", 0.2965, 0.4063, 0.4378], ["O", "2i", 0.4178, 0.6853, 0.8929], ["N", "2i", 0.1831, 0.1377, 0.5499], ["N", "2i", 0.3446, 0.9666, 0.7042], ["N", "2i", 0.4332, 0.3008, 0.614], ["H", "2i", 0.078, 0.1402, 0.4902], ["H", "2i", 0.3385, 0.5715, 0.9058], ["H", "2i", 0.3536, 0.8457, 0.7658], ["H", "2i", 0.3883, 0.7512, 0.9817], ["H", "2i", 0.4664, 0.5924, 0.4065], ["S", "2i", 0.1665, 0.3106, 0.9014], ["S", "2i", 0.3103, 0.8688, 0.1988]], "relaxed_in": "r²SCAN+rVV10", "starting_structure": "a calculated one from the Materials Project"}, "values": {"electron_mass_mₑ": 6.4, "electron_masses_by_direction_mₑ": {"at 2° from b": 3.2, "normal to the bc plane": 9.6, "at 3° from c": 18}, "electron_density_of_states_mass_mₑ": 6.3, "effective_density_of_conduction_states_at_300_K_per_cm3": 4e+20, "conduction_bottom_at": "zone-boundary point k = (0.5, 0, 0.5)", "distance_to_the_next_conduction_band_eV": 0.12, "hole_mass_mₑ": 11, "hole_masses_by_direction_mₑ": {"at 5° from a": 5.3, "at 21° from [011]": 14, "at 7° from [01−1]": 50}, "hole_density_of_states_mass_mₑ": 8.4, "effective_density_of_valence_states_at_300_K_per_cm3": 6.1e+20, "valence_top_at": "zone-boundary point k = (0, 0, 0.5)", "distance_to_the_next_valence_band_eV": 0.05}, "ground_state": {"method": "r²SCAN+rVV10", "program": "dft", "energy_above_hull_meV_per_atom": 96, "magnetic_order": "none"}, "notes_on_the_results": {"on_the_method": {"known_error": "We have no test on bands as narrow as its electrons' and holes', whose masses depend strongly on the functional, and whose real carriers often hop as small polarons."}}, "run_times": {"this_property": ["r²SCAN+rVV10 single point with band energies, 5 runs (34 atoms, 24 k-points): from 7 s (bands at 1 k-point) to 42 s (bands at 71 k-points) on 16 vCPUs, summing to 2.2 min.", "BoltzTraP2, band interpolation and Boltzmann transport (34 atoms, 6 bands, 335 irreducible k-points): 4 s on 4 vCPUs (Intel Xeon).", "Together these used 36 vCPU-minutes."]}}